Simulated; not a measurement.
{"subject": "a clean grain boundary", "material": "Au (fcc)", "boundary": "Σ17 (223)[1-10] symmetric tilt boundary", "method": "Plane-wave PAW DFT in our DFT code, at 0 K, without vibrations or spin–orbit coupling. The cell is a periodic bicrystal of 48 atoms, with two equivalent boundaries about 12 Å apart. r²SCAN relaxed its atoms (to 0.01 eV/Å, from a shaken start in place of the program's test for saddles) and its third vector, with the other two held at r²SCAN's bulk lattice. The boundary's energy is the bicrystal's excess over the perfect crystal, on the same k-points in the plane. The work of separation is the energy to part one boundary into two faces in the same repeat, so it has no plastic work and no larger reconstruction. The faces are as the cut leaves them, and may keep part of the boundary. r²SCAN relaxed the faces on a coarser mesh, and their energy is on the bicrystal's. The values in PBEsol and RPBE are single points on r²SCAN's structures, scaled evenly to each method's own bulk volume. The bicrystal's mesh has 96 k-points, a Gaussian smearing of 0.15 eV is extrapolated to none, and the smooth cutoff's middle is 450 eV in r²SCAN, 450 eV in PBEsol and 450 eV in RPBE. The search for lower electronic states was on for these energies.", "search": "Potentials only proposed the structures. 3,578 trials, many with annealing, varied the grains' slide and the boundary's number of atoms, in repeats of up to 2 coincidence cells. Most ran on the learned potential NEP89, and the learned potential PET-MAD ranked the best. The first two searches, which were independent, ended on the same energy. r²SCAN relaxed 5 candidates, and this is the lowest that ended soundly, or the simplest within 0.003 J/m² plus 0.7% of it. The cut is the weakest that the potential found among 47 flat and wavy ones.", "lab_check": "This sort missed its lab check, of clean boundaries in metals. The median of three of our higher-energy boundaries stood for a polycrystal. The energies were measured hot, and ours are at 0 K. Works of separation are unchecked.", "our_tests": "These are of samples from all our crystals. Of 62 boundaries searched again, about three times as long and from other seeds, 4 fell by 3 to 5% in energy and no other by over 1%. In 30, grains 1.7 times as thick changed the energy by 1.3% on average (at most 6.5%), and the excess volume by 0.03 Å (10% of its mean). Relaxing 13 again, with no symmetry and the program's own tolerances and test for saddles, left 12 within 0.5%, while one grain of the other transformed. On six, VASP's r²SCAN was within 3% of our DFT code's in the work of separation, and in the energy within 4%, or 0.003 J/m² for a twin of 0.02.", "doubts": ["Some of these results are doubtful; see the notes after them."], "geometry": {"relation": "The upper grain is the lower one turned by 180° about the boundary's normal.", "disorientation_deg": 61.9, "lower_grain's_directions": {"x": "[1-10]", "y": "[33-4]"}, "r²SCAN_lattice_constants_A": [4.124, 4.124, 4.124], "in_series": ["symmetric tilt about [1-10], at 86.6° (the tilt angle, which is 0° on (001))"]}, "boundary_energy_J_m2": {"r²SCAN": 0.279, "PBEsol": 0.377, "RPBE": 0.231}, "work_of_separation_J_m2": {"r²SCAN": 1.62, "PBEsol": 1.81, "RPBE": 0.92}, "agreement": "The methods agree on the sign of the boundary's energy, and span 52% of r²SCAN's value. The methods agree on the sign of the work of separation, and span 55% of r²SCAN's value.", "r²SCAN_plain_faces": {"about": "r²SCAN relaxed the perfect crystal's slab, 14 Å thick or more and in its smallest repeat, at the flat cut on this plane that the potential found weakest. Where the grains' planes differ, it's the mean of their two slabs. The work to those faces is the work of that cleaving less the boundary's energy.", "work_of_cleaving_the_perfect_crystal_J_m2": 1.9, "work_of_separation_to_those_faces_J_m2": 1.62}, "r²SCAN_form": {"about": "A bond joins atoms within 3.52 Å. An atom is disturbed if its nearest shells, of twelve or more atoms, lie, as a root mean square, over a tenth of the shortest bond from their places in either grain. A hole's radius is the distance from its middle to the nearest nucleus. Counts are for one boundary.", "excess_volume_A3_per_A2": 0.22, "repeat_in_coincidence_cells": 1, "repeat's_area_A2": 35.1, "the_boundary's_plane_is": "a glide plane", "disturbed_atoms_per_nm2": 28.5, "net_bonds_missing_per_nm2": 11.4, "bonds_cut_in_separation_per_nm2": 34.2, "shortest_distances_A": {"bicrystal": {"Au–Au": 2.79}, "bulk": {"Au–Au": 2.92}}, "roomiest_hole's_radius_A": {"bicrystal": 2.23, "bulk": 2.06}}, "r²SCAN_sites": {"about": "The 10 most disturbed of the boundary's unlike sites, and then the bulk's.", "columns": ["element", "height_over_the_boundary_A", "in_each_repeat", "bonds", "shortest_bond_A", "mean_bond_A", "voronoi_volume_A3", "bader_charge_e"], "rows": [["Au", 0.67, 2, 10, 2.79, 2.86, 18.0, -0.01], ["Au", 1.8, 2, 12, 2.8, 2.92, 17.5, 0.0], ["Au", 1.43, 2, 11, 2.83, 2.88, 17.7, -0.01], ["Au", 0.49, 2, 12, 2.85, 3.01, 19.1, 0.01], ["Au", 2.27, 2, 11, 2.81, 2.92, 18.7, 0.0], ["Au", 3.05, 2, 12, 2.79, 2.92, 17.2, -0.01], ["Au", 3.22, 2, 12, 2.86, 2.96, 18.3, 0.01], ["Au", 3.91, 2, 12, 2.88, 2.92, 17.6, 0.01], ["Au", 4.29, 2, 12, 2.88, 2.92, 17.5, 0.0], ["Au", 4.87, 2, 12, 2.87, 2.92, 17.7, 0.01], ["Au", "bulk", null, 12, 2.92, 2.92, 17.5, 0.0]]}, "r²SCAN_other_forms": [{"repeat_in_coincidence_cells": 1, "boundary_energy_J_m2": 0.293, "excess_volume_A3_per_A2": 0.24}, {"repeat_in_coincidence_cells": 1, "boundary_energy_J_m2": 0.344, "excess_volume_A3_per_A2": 0.27}], "r²SCAN_structure": {"about": "The relaxed bicrystal, in Cartesian Å. One boundary lies at z = 12.22, and the other at about 0.", "cell": [[2.916, 0.0, 0.0], [0.0, 12.025, 0.0], [0.0, 0.0, 24.448]], "atoms": ["Au 1.46 10.56 0.49", "Au 0.00 1.08 0.67", "Au 0.00 8.30 1.43", "Au 1.46 5.78 1.80", "Au 0.00 3.39 2.27", "Au 1.46 0.96 3.05", "Au 0.00 10.53 3.22", "Au 1.46 8.07 3.91", "Au 0.00 5.60 4.29", "Au 1.46 3.17 4.87", "Au 0.00 0.66 5.46", "Au 1.46 10.24 5.81", "Au 0.00 7.79 6.41", "Au 1.46 5.35 6.77", "Au 0.00 2.84 7.36", "Au 1.46 0.41 7.93", "Au 0.00 9.96 8.32", "Au 1.46 7.51 9.00", "Au 0.00 5.06 9.18", "Au 1.46 2.62 9.95", "Au 0.00 0.23 10.42", "Au 1.46 9.74 10.79", "Au 1.46 4.93 11.55", "Au 0.00 7.48 11.73", "Au 1.46 1.47 12.72", "Au 0.00 10.94 12.90", "Au 0.00 3.72 13.66", "Au 1.46 6.24 14.03", "Au 0.00 8.64 14.50", "Au 1.46 11.07 15.27", "Au 0.00 1.50 15.45", "Au 1.46 3.95 16.13", "Au 0.00 6.42 16.51", "Au 1.46 8.86 17.09", "Au 0.00 11.36 17.68", "Au 1.46 1.78 18.04", "Au 0.00 4.23 18.64", "Au 1.46 6.67 18.99", "Au 0.00 9.18 19.58", "Au 1.46 11.62 20.16", "Au 0.00 2.06 20.54", "Au 1.46 4.51 21.23", "Au 0.00 6.97 21.40", "Au 1.46 9.40 22.18", "Au 0.00 11.80 22.64", "Au 1.46 2.29 23.02", "Au 1.46 7.09 23.78", "Au 0.00 4.55 23.96"]}, "notes_on_the_results": {"doubts": ["With all its atoms free, the cleaved cell's thin grains or its second boundary changed, and r²SCAN's work of separation was 1.58 J/m². So the half of it around that boundary was held, which can leave the work a few per cent high."]}, "run_times": ["search for the boundary's low forms, on the learned potential NEP89 (in LAMMPS) and the learned potential PET-MAD, 2 runs: 400 to 673 s each on 16 vCPUs (AMD EPYC).", "r²SCAN relaxation of the bulk, in our DFT code (1 atoms): 11 s on 16 vCPUs (AMD EPYC).", "r²SCAN relaxation of one form of the boundary, with single points of it and of the perfect crystal, in our DFT code, 5 runs (48 to 52 atoms): 120 to 710 s each on 16 vCPUs (AMD EPYC, Intel Xeon, Intel Xeon 6975P-C, Intel Xeon Platinum 8259CL).", "r²SCAN single points of the bicrystal and the perfect crystal, in our DFT code, 3 runs (48 to 52 atoms): 664 to 1,676 s each on 16 vCPUs (AMD EPYC, Intel Xeon, Intel Xeon 6975P-C).", "search for the weakest cut, on the learned potential PET-MAD, 2 runs (48 atoms): 65 to 71 s each on 16 vCPUs (AMD EPYC).", "r²SCAN relaxation and single point of the cleaved cell, in our DFT code, 3 runs (28 to 48 atoms): 423 to 958 s each on 16 vCPUs (AMD EPYC, AMD EPYC 9755, Intel Xeon 6975P-C).", "PBEsol relaxation of the bulk, in our DFT code (1 atoms): 11 s on 16 vCPUs (AMD EPYC).", "PBEsol single points of the bicrystal and the perfect crystal, in our DFT code (48 atoms): 510 s on 16 vCPUs (Intel Xeon 6975P-C).", "PBEsol single point of the cleaved cell, in our DFT code (48 atoms): 609 s on 16 vCPUs (Intel Xeon).", "RPBE relaxation of the bulk, in our DFT code (1 atoms): 11 s on 16 vCPUs (AMD EPYC).", "RPBE single points of the bicrystal and the perfect crystal, in our DFT code (48 atoms): 575 s on 16 vCPUs (Intel Xeon).", "RPBE single point of the cleaved cell, in our DFT code (48 atoms): 604 s on 16 vCPUs (Intel Xeon 6975P-C).", "search for the perfect crystal's weakest flat cut, on the learned potential PET-MAD (28 atoms): 33 s on 8 vCPUs (AMD EPYC)."]}